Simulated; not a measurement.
{"series": "Knocking atoms off α-quartz SiO₂(10-10) with 7.6 vicinal silanols per nm², along the normal", "what_changes": "the kicked atoms", "about": "These values are gathered from the members' own records, and the series may have further members that aren't given here. A pair of members is compared in the methods that have both. The methods disagree on it if two put it in opposite orders, each by more than any stated margin, and it's otherwise too close to tell if one is within that margin. Signs are counted likewise. A percentage is null where the mean size is within the margin. Agreement between methods doesn't show that they're right.", "quantities": [{"quantity": "the least kick that takes it off, in eV", "methods_and_checks": ["Molecular dynamics in r²SCAN in VASP, on few k-points, with each threshold found to within 3%. Where surfaces are compared, each has one site, chosen for its few bonds to the host, and beside a foreign atom if any is. It needn't be the easiest site. A group's atoms all get the same velocity, and the threshold for a recoil of just one of them could be quite different. A sample was searched again in other functionals. Three thresholds in r²SCAN were checked against electron-beam damage. A threshold's largest part is the energy to free an atom, which was checked by 24 elements' cohesive energies, without zero-point or spin–orbit terms. In r²SCAN those are a mean of 0.36 eV (6%) off, and the differences between elements 0.51 eV (25%), of which 94% have the right sign. The three thresholds meet the marks that were set beforehand, and those differences miss theirs, of 20%. Neither check has a surface of this sort, so it's unchecked."], "members": [{"member": "H from atom 115, with 1 bond to O", "note": "After a weaker kick it comes back while moving fast sideways, and might then bounce off.", "r²SCAN": 7.49}, {"member": "O from atom 76, with 2 bonds to Si", "r²SCAN": 11.9}, {"member": "OH from atom 110, with 1 bond to Si", "r²SCAN": 7.48}, {"member": "Si(OH) from atom 70, with 3 bonds to O", "note": "SiO(OH) leaves.", "r²SCAN": 25.4}]}, {"quantity": "the frozen removal energy, in eV", "methods_and_checks": ["In VASP, on few k-points. The energy to take the kicked atoms far away with every atom frozen, theirs and the slab's, as single points on the r²SCAN structure. The slab and the free atoms are each neutral, and each the lowest that a few starting spins led to. The other methods start from r²SCAN's electronic states, and only rVV10 has long-range dispersion. Nothing relaxes, so it's more than a desorption energy. It can't be measured."], "members": [{"member": "H from atom 115, with 1 bond to O", "r²SCAN": 5.77, "r²SCAN+rVV10": 5.79, "PBEsol": 6.02, "RPBE": 5.49, "HSE06": 5.82}, {"member": "O from atom 76, with 2 bonds to Si", "r²SCAN": 9.49, "r²SCAN+rVV10": 9.56, "PBEsol": 9.64, "RPBE": 8.7, "HSE06": 9.25}, {"member": "OH from atom 110, with 1 bond to Si", "r²SCAN": 6.39, "r²SCAN+rVV10": 6.47, "PBEsol": 6.72, "RPBE": 5.87, "HSE06": 6.32}, {"member": "Si(OH) from atom 70, with 3 bonds to O", "r²SCAN": 16.47, "r²SCAN+rVV10": 16.71, "PBEsol": 16.63, "RPBE": 14.86, "HSE06": 16.29}], "agreement": {"margin": 0.1, "all methods": {"on_each_member's_sign": {"agree": 4, "disagree": 0}, "on_each_pair's_order": {"agree": 6, "disagree": 0}}, "r²SCAN+rVV10 against r²SCAN": {"on_each_member's_sign": {"agree": 4, "disagree": 0}, "on_each_pair's_order": {"agree": 6, "disagree": 0}, "mean_difference": 0.103, "mean_absolute_difference_as_percent_of_the_mean_size": 1.1, "mean_absolute_difference_in_changes_between_members_as_percent_of_their_mean_size": 1.9}, "PBEsol against r²SCAN": {"on_each_member's_sign": {"agree": 4, "disagree": 0}, "on_each_pair's_order": {"agree": 6, "disagree": 0}, "mean_difference": 0.223, "mean_absolute_difference_as_percent_of_the_mean_size": 2.3, "mean_absolute_difference_in_changes_between_members_as_percent_of_their_mean_size": 1.8}, "RPBE against r²SCAN": {"on_each_member's_sign": {"agree": 4, "disagree": 0}, "on_each_pair's_order": {"agree": 6, "disagree": 0}, "mean_difference": -0.8, "mean_absolute_difference_as_percent_of_the_mean_size": 8.4, "mean_absolute_difference_in_changes_between_members_as_percent_of_their_mean_size": 12.1}, "HSE06 against r²SCAN": {"on_each_member's_sign": {"agree": 4, "disagree": 0}, "on_each_pair's_order": {"agree": 6, "disagree": 0}, "mean_difference": -0.11, "mean_absolute_difference_as_percent_of_the_mean_size": 1.4, "mean_absolute_difference_in_changes_between_members_as_percent_of_their_mean_size": 2.8}}}]}